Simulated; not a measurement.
{"formula": "Cs2TeS", "space_group": "Pnma", "property": "orbital make-up of the electronic states", "method": {"name": "r²SCAN+rVV10, with Löwdin's projections of the states", "program": "our DFT code", "known_error": "In our tests on 61 crystals, our DFT code and VASP agreed within 0.05 eV on a centre and 1 point on a share nine times in ten, but another choice of orbitals often changes a share by 10 to 60% of itself, and typically moves a centre by 0.1 eV, or by 0.3 for an early metal's d and 0.7 for a metal's p."}, "notes": ["Our DFT code projects the states on free atoms' orbitals, made orthogonal by Löwdin's method, and our own script averages over energy, so counts and shares are approximate.", "A shell's centre is the mean energy of the middle 80% of its filled states, over all its element's atoms, and its marks are the means around their 10% and 90% points. Its count includes its share of the bonds, so a formally empty shell has one too.", "Energies are from the valence-band top, and states are counted down to −17 eV. A shell may have gaps between its marks, so its centre is a mean and needn't be a level. Weight in a distant band can pull a mark far out, and the centre too.", "The shares of the highest filled and the lowest empty state are means over any states that are degenerate with them. Those within 0.3 eV can differ, since a flatter band nearby can outweigh that state.", "The rest of the states lies in shells that aren't named, such as most elements' outer s, or in no orbital, as between the atoms. Most metals' empty p shells aren't projected on, so their neighbours' counts and shares take in part of that weight.", "The empty d shell of Cs isn't projected on, so the other atoms' shares take in part of that weight.", "These states are calculated without spin–orbit coupling, which would split Cs 5p and Te 5p.", "The remaining notes are on the crystal's structure and ground state.", "The gap in r²SCAN+rVV10 is typically 20 to 30% too narrow, by our tests."], "structure": {"cell": {"a": 9.411, "b": 10.055, "c": 6.801}, "sites": [["Cs", "8d", 0.1172, 0.0536, 0.2321], ["Te", "4c", 0.1391, 0.25, 0.719], ["S", "4c", 0.3564, 0.25, 0.5015]], "relaxed_in": "r²SCAN+rVV10", "starting_structure": "a calculated one from the Alexandria database"}, "values": {"filled_shells": {"Cs 5p": {"electrons_per_atom": 6.0, "centre_eV": -8.58, "lower_mark_eV": -9.1, "upper_mark_eV": -8.2}, "Te 5s": {"electrons_per_atom": 1.9, "centre_eV": -9.84, "lower_mark_eV": -12.6, "upper_mark_eV": -7.4}, "Te 5p": {"electrons_per_atom": 4.6, "centre_eV": -1.37, "lower_mark_eV": -4.2, "upper_mark_eV": -0.2}, "S 3p": {"electrons_per_atom": 5.0, "centre_eV": -1.74, "lower_mark_eV": -4.3, "upper_mark_eV": -0.3}}, "shares_within_0.3_eV_of_the_valence_band_top_percent": {"Te 5p": 55, "S 3p": 38, "the rest": 6}, "shares_within_0.3_eV_of_the_conduction_band_bottom_percent": {"Te 5p": 45, "S 3p": 27, "Te 5s": 2, "the rest": 27}, "shares_of_the_highest_filled_state_percent": {"Te 5p": 50, "S 3p": 44, "the rest": 6}, "shares_of_the_lowest_empty_state_percent": {"Te 5p": 46, "S 3p": 27, "Te 5s": 2, "the rest": 26}}, "ground_state": {"method": "r²SCAN+rVV10", "program": "our DFT code", "energy_above_hull_meV_per_atom": 0, "magnetic_order": "none"}, "notes_on_the_results": {"notes": ["The highest energy at which Cs 5p holds most of the states is −8.14 eV, and the next band begins 4.45 eV above that."]}, "run_times": {"this_property": ["Our DFT code, r²SCAN+rVV10 single point with density of states (16 atoms, 36 k-points, 288-point k-mesh for the density of states): 77 s on 16 vCPUs (Intel Xeon)."]}}